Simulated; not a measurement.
{"film": "amorphous In–Zn oxide (In:Zn = 1:3)", "defect": "one added H", "method": "Plane-wave PAW DFT in VASP 6.6.1, with the potentials In_d, Ga_d_GW, Zn, O and H, at 450 eV, in a periodic amorphous cell of about 72 metal atoms, made self-consistent at the one k-point (¼, ¼, ¼). Each run begins with a rough one in PBEsol, which in a charged cell gives a BRMIX warning, as it starts from neutral atoms. Every run is a single point at a structure that r²SCAN relaxed in our DFT code, in a cell that a learned potential had quenched. A defect's structure is a minimum from a search about one site. It needn't be the lowest there, nor its charge the stable one. The cell has one defect for about 100 O, and a uniform background cancels any charge. Its O are matched to the perfect film's by the least movement, which also names any vacant site, and a distance from the defect is from the nearest of that site and its H. r²SCAN and LAK are meta-GGAs, and HSE06 is a screened hybrid. A quadrupole coupling, as NMR sees it, is C_Q = eQV_zz/h, where V_zz is the largest principal value in size of the electric field gradient at the nucleus, with the atoms at rest and no spin. η is that tensor's asymmetry, from 0 to 1, and near 1 the sign of C_Q means little. Q is 2.85783 for ²H, −25.58 for ¹⁷O, 772 for ¹¹⁵In, 107 for ⁷¹Ga and 122 for ⁶⁷Zn, in mb (Pyykkö, Mol. Phys. 116, 1328, 2018), the last good to 8%. The cores are frozen, so their polarisation is left out. The atoms described are any H, any hydroxyl's O, the nearest metal to any H on metal and, where electrons are trapped, the nearby metal or pair of metals whose spheres gain most s electrons in r²SCAN. Beside an H, those must also match the metals that hold the electrons in our DFT code. If that leaves no O or no metal, the most changed one is added, which is that within 4 Å whose 1s level the defect moves most, up or down. In, Ga and Zn count as bonded to O within 2.65, 2.35 and 2.5 Å, and to H within 2.45, 2.2 and 2.25, and H to O within 1.3.", "film's_making": "The film is modelled by 7 cubic, periodic and stoichiometric cells of 153 atoms, with no surface and no hydrogen of their own. A learned potential cooled each from a melt, at 30 K/ps from 1,900 to 700 K, at no pressure. Most compositions were cooled more slowly, but those like this one then tend to crystallise. 3 more of this film's cells were dropped for beginning to crystallise. r²SCAN relaxed the cells to zero pressure, though a cube keeps a shear stress of about 1 GPa, and aged them: it put a vacancy (neutral, and +2) or a proton at each O, or a hydride beside each metal atom, relaxed, undid that and relaxed again, and kept any form that was over 0.04 eV lower with no O–O or metal–metal bond. A wider search can still find lower ones. A sputtered or ALD film isn't made so, and its structure may differ.", "known_errors": "Against PySCF's r²SCAN with all electrons in 11 small molecules, the gradients at In, Ga and Zn were on average 10 to 12% too small with the usual potentials, and 2 to 4% with semicore ones, which free the next s and p shells. With either they were about 4% too small at O, and 3% too large at H. In four cells of amorphous InGaZnO₄, semicore potentials raised In's by 10%, Ga's by 9% and Zn's by 4%. No value here is corrected for that. In five defects' cells with the usual potentials, a cutoff of 600 eV or four k-points moved an element's in r²SCAN by under 1% on average. No larger cell was tried, and no second code has repeated a film.", "lab_check": "Against seven measured couplings of Zn, Ga and O in crystalline oxides and hydroxides, r²SCAN's median miss was 20%, which misses our bar of 15%, LAK's 20% and HSE06's 18%. r²SCAN's were 20 to 26% too small at three Ga, 43% at the one Zn, and up to 17% too large at three O. With semicore potentials, which we tried afterwards, its median miss was 18%. We found none at In or H, or in a film.", "series": "Quadrupole couplings: added H atoms in amorphous In–Zn oxide (In:Zn = 1:3)", "cell": {"name": "cell 6, site 74", "atoms_with_no_defect": "In18 Zn54 O81", "side_Å": 12.46, "film's_density_g/cm³": 6.03}, "charge": "−1", "hydrogen_is": "a hydroxyl", "atoms_within_4_Å_of_the_defect_or_described_below,_by_their_numbers_in_this_cell,_xyz_in_Å": "H 153: 0.00 0.00 0.00; O 106: -0.91 -0.26 -0.18; Zn 48: -0.95 -0.74 -2.12; O 74: 1.21 -2.26 0.47; O 122: 1.68 0.59 1.99; Zn 40: -1.77 0.43 1.97; Zn 45: 1.00 -1.24 2.18; In 12: -1.02 -2.49 0.57; O 131: 1.51 2.25 -0.66; O 105: -0.92 -1.32 2.37; In 10: -0.73 2.71 -0.65; O 95: -1.12 2.23 1.45; Zn 21: 2.82 1.37 0.57; Zn 70: 0.62 2.14 2.29; O 129: 0.54 0.04 -3.21; O 124: -1.22 -2.59 -1.58; Zn 63: 1.27 1.68 -2.51; Zn 68: 2.95 -1.69 -0.37; Zn 62: -2.51 1.57 -2.52; O 103: -3.62 0.32 1.48; O 79: 3.97 0.01 -0.16", "about_this_form": ["In r²SCAN this form's highest filled level lies over the conduction edge or within 0.3 eV of it, so in a larger cell the band may take its electrons.", "Its H is bonded as at charge +1, and metals nearby trap the two further electrons. Except in Ga-rich films with no In, such forms nearly always lie over their site's form at +1 in HSE06, even with the Fermi level at the conduction edge.", "The film doesn't go back once this defect is undone, so its changes include a lasting rearrangement."], "nuclei": [{"nucleus": "²H of atom 153", "is": "a hydroxyl's H", "neighbours_(and_how_many_O_each_metal_has)": "nearest O at 0.968 and 2.61 Å; its O has Zn at 1.99 Å (4 O), In at 2.35 Å (6 O), Zn at 2.42 Å (5 O)", "C_Q_MHz": {"r²SCAN": 0.301, "LAK": 0.301, "HSE06": 0.303}, "η": {"r²SCAN": 0.03, "LAK": 0.03, "HSE06": 0.03}}, {"nucleus": "¹⁷O of atom 106", "is": "a hydroxyl's O", "neighbours_(and_how_many_O_each_metal_has)": "Zn at 1.99 Å (4 O), In at 2.35 Å (6 O), Zn at 2.42 Å (5 O); H at 0.968 Å", "from_the_defect_Å": 0.97, "in_the_perfect_film": "Zn at 1.96 Å (4 O), Zn at 1.97 Å (4 O), In at 2.05 Å (5 O), Zn at 2.41 Å (5 O)", "moved_from_there_Å": 1.96, "in_the_perfect_film_in_r²SCAN": {"C_Q_MHz": -3.82, "η": 0.88}, "C_Q_MHz": {"r²SCAN": -7.11, "LAK": -7.55, "HSE06": -7.14}, "η": {"r²SCAN": 0.43, "LAK": 0.39, "HSE06": 0.44}}, {"nucleus": "¹¹⁵In of atom 10", "is": "a metal with a share of the trapped electrons", "neighbours": "O at 2.19, 2.22, 2.29 and 2.38 Å; nearest metal Zn at 2.82 Å", "from_the_defect_Å": 2.88, "in_the_perfect_film": "O at 2.05, 2.12, 2.14, 2.18 and 2.24 Å; nearest metal Zn at 2.93 Å", "moved_from_there_Å": 0.35, "s_electrons_gained_in_r²SCAN": 0.17, "in_the_perfect_film_in_r²SCAN": {"C_Q_MHz": 119, "η": 0.92}, "C_Q_MHz": {"r²SCAN": 124, "LAK": 131, "HSE06": 137}, "η": {"r²SCAN": 0.79, "LAK": 0.92, "HSE06": 0.84}}, {"nucleus": "⁶⁷Zn of atom 62", "is": "a metal with a share of the trapped electrons", "neighbours": "O at 1.98, 1.98 and 2.00 Å; nearest metal In at 2.82 Å", "from_the_defect_Å": 3.89, "in_the_perfect_film": "O at 1.97, 1.99, 2.00 and 2.00 Å; nearest metal Zn at 2.75 Å", "moved_from_there_Å": 0.23, "s_electrons_gained_in_r²SCAN": 0.05, "in_the_perfect_film_in_r²SCAN": {"C_Q_MHz": 14.5, "η": 0.51}, "C_Q_MHz": {"r²SCAN": 20.3, "LAK": 19.2, "HSE06": 18.8}, "η": {"r²SCAN": 0.64, "LAK": 0.7, "HSE06": 0.75}}], "other_atoms_within_4_Å": {"columns": "the atom (and its neighbours), its distance from the defect in Å, C_Q in MHz in the perfect film in r²SCAN, the same here in r²SCAN, LAK and HSE06, and η here in r²SCAN", "rows": ["Zn 48 (4 O) 2.43 -19.0 -19.8 -20.1 -20.5 0.96", "O 74 (In2Zn2) 2.61 2.86 2.76 2.62 2.84 0.35", "O 122 (Zn4) 2.67 1.93 -1.85 -1.71 -1.94 0.77", "Zn 40 (5 O, was 4 O) 2.68 17.1 20.7 21.2 21.4 0.36", "Zn 45 (4 O) 2.70 -12.0 -12.2 -12.4 -12.6 0.41", "In 12 (6 O, was 5 O) 2.75 92 94 95 98 0.89", "O 131 (In2Zn2) 2.79 2.43 2.19 2.02 2.21 0.93", "O 105 (InZn3) 2.86 -2.15 1.86 1.78 1.95 0.87", "O 95 (InZn3) 2.88 -2.64 -2.15 -2.07 -2.16 0.81", "Zn 21 (4 O) 3.19 12.1 12.0 12.3 12.2 0.88", "Zn 70 (4 O) 3.19 -14.6 15.5 15.8 15.9 0.51", "O 129 (Zn4) 3.25 -1.47 -1.59 -1.50 -1.59 0.41", "O 124 (InZn3) 3.27 1.73 2.26 2.16 2.31 0.48", "Zn 63 (4 O, was 5 O) 3.28 -25.3 -21.2 -21.5 -21.8 0.59", "Zn 68 (4 O) 3.42 -18.5 -18.9 -19.2 -19.7 0.73", "O 103 (Zn4) 3.92 1.66 1.58 1.42 1.68 0.41", "O 79 (Zn4) 3.97 -1.49 -1.53 -1.51 -1.56 0.27"]}, "run_times": ["r²SCAN ground state, with core levels and field gradients, in VASP, 2 runs (153 to 154 atoms): 536 to 571 s each on 16 vCPUs (AMD EPYC, Intel Xeon).", "LAK ground state, with core levels and field gradients, in VASP (154 atoms): 1,059 s on 16 vCPUs (AMD EPYC).", "HSE06 ground state, with core levels and field gradients, in VASP (154 atoms): 2,972 s on 16 vCPUs (AMD EPYC)."]}